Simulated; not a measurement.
{"formula": "Ca5Al2Bi", "space_group": "I4/mcm", "property": "plasma frequency and Fermi velocity", "method": {"name": "r²SCAN", "program": "The DFT code and BoltzTraP2 26.3.1", "known_error": "In our tests on 28 metals, its plasma frequencies missed the measured ones by 13% in the median and were mostly too high, most of all in the magnets Fe and FeSn, at 1.7 and 2.6 times the measured."}, "notes": ["BoltzTraP2 interpolated the bands from 728 irreducible k-points. The sums over the Fermi surface are at 300 K, without spin–orbit coupling. The plasma frequency is Drude's, unscreened. All electrons are taken to have one mean free path λ, which isn't calculated. Correlations that make electrons heavier are left out.", "These are the figures of the magnetic order that is given, and can change much with that order."], "caution": "The crystal's structure or ground state is in some doubt; see the notes after the results.", "structure": {"cell": {"a": 8.242, "c": 14.775}, "sites": [["Ca", "4c", 0, 0, 0], ["Ca", "16l", 0.174, 0.674, 0.1397], ["Al", "8h", 0.387, 0.887, 0], ["Bi", "4a", 0, 0, 0.25]], "relaxed_in": "r²SCAN", "starting_structure": "a calculated one from the Alexandria database"}, "values": {"plasma_frequency_eV": 1.67, "rms_fermi_velocity_1e5_m_per_s": 2.55, "resistivity_times_mean_free_path_1e-16_ohm_m2": 49.0, "lowest_plasma_frequency_eV": 1.59, "highest_plasma_frequency_eV": 1.71, "resistivity_times_mean_free_path_along_best_axis_1e-16_ohm_m2": 46.2, "resistivity_times_mean_free_path_along_worst_axis_1e-16_ohm_m2": 56.0, "spin_polarisation_of_current_percent": -20}, "ground_state": {"method": "r²SCAN", "program": "dft", "energy_above_hull_meV_per_atom": 26, "magnetic_order": "ferromagnetic", "kind_of_order_is_decided_in_this_method": false}, "notes_on_the_results": {"notes": ["The plasma frequency is 1.71 eV in the ab plane and 1.59 along c, with a root mean square of 1.67.", "The resistivity times λ is 46.2 × 10⁻¹⁶ Ω m² in the ab plane and 56.0 along c, with a harmonic mean of 49.0.", "The mean plasma frequency is 1.06 eV for the majority spin and 1.29 eV for the minority spin, which add in squares. In these sums the two spins have 0.27 and 0.25 states per eV and atom, with root-mean-square velocities of 2.22 and 2.86 × 10⁵ m/s. With one relaxation time, the current's spin polarisation is 20%, in favour of the minority spin.", "The remaining notes are on the crystal's structure and ground state.", "The magnetic order is undecided, since the lowest states are too close to rank with confidence. DFT often gives a metal weak moments that the real one lacks, so this one's may not be real."]}, "run_times": {"this_property": ["r²SCAN single point with band energies, 9 runs (16 atoms, 200 k-points, spin-polarised): from 27 s (bands at 22 k-points) to 1.7 min (bands at 728 k-points) on 16 vCPUs (AMD EPYC), summing to 9.9 min.", "BoltzTraP2, band interpolation and Boltzmann transport, 5 runs (16 atoms): from 3 s (14 bands, 50 irreducible k-points) to 12 s (15 bands, 728 irreducible k-points) on 4 vCPUs (AMD EPYC), summing to 30 s.", "Together these used 2.7 vCPU-hours."]}}